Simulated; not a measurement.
{"formula": "UGeTe4", "space_group": "Cmc2_1", "property": "altermagnetism and spin splitting", "method": {"name": "r²SCAN+rVV10", "program": "dft", "known_error": "Its classing of a given order agreed with a second analysis for all 137 antiferromagnets in our tests, so it is as sure as the calculated order and structure."}, "notes": ["The values leave out spin–orbit coupling.", "The remaining notes are on the crystal's structure and ground state.", "A partly filled 5f shell has several states in r²SCAN, and a calculation can end in one that is up to 0.1 eV per atom above the lowest, with another gap and another ranking of the magnetic orders.", "The moments on uranium are the spins alone, without the orbital moment, which opposes the spin and is usually as large or larger. The real moments on uranium, and their order, may be quite different, or they may vanish.", "With moments on an open 5f shell, the gap in r²SCAN+rVV10 was typically one to two thirds of HSE06's in our tests, both without spin–orbit coupling, which may narrow them.", "With spin–orbit coupling a gap in r²SCAN+rVV10 is usually too narrow, so it needn't be nearer the real one than the gap without.", "r²SCAN+rVV10 can choose the wrong magnetic order, or give one to a crystal that really has none."], "caution": "Some of these results are doubtful; see the notes after them.", "structure": {"cell": {"a": 4.145, "b": 16.379, "c": 11.432}, "sites": [["U", "4a", 0, 0.1556, 0], ["Ge", "4a", 0, 0.2749, 0.2147], ["Te", "4a", 0, 0.1168, 0.733], ["Te", "4a", 0, 0.2112, 0.4317], ["Te", "4a", 0, 0.4029, 0.6894], ["Te", "4a", 0, 0.486, 0.4799]], "relaxed_in": "r²SCAN+rVV10", "starting_structure": "a calculated one from the Alexandria database"}, "values": {"is_altermagnet": false, "largest_spin_moment_within_a_sphere_μB": 2.13, "best_other_order_less_best_altermagnet_meV_per_magnetic_atom": -0.8}, "ground_state": {"method": "r²SCAN+rVV10", "program": "dft", "energy_above_hull_meV_per_atom": 31, "magnetic_order": "antiferromagnetic"}, "notes_on_the_results": {"notes": ["In the calculated order, spins are parallel out to 4.14 Å, and opposed in all of the U–U pairs at 6.82 Å and in none at 7.66 Å. The real crystal's pattern can be another.", "It isn't an altermagnet, since a translation takes one spin's atoms to the other's, which makes the two spins' bands the same at every k-point. Of the orders that were searched, the best altermagnet lies within 1 meV per U of it, which is too close to rank. That compares the best order of each sort on the structure and k-points of the search's rougher runs, and so leaves out what each gains by relaxing. The two oppose about the same shares of the near pairs of spins, so a list of orders by those shares may show them as one."]}}